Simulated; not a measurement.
{"formula": "Ge2SiS6", "space_group": "Ibam", "property": "Bader charges", "method": {"name": "r²SCAN, with Bader's analysis of the density", "program": "our DFT code", "known_error": "In our tests on over 100 crystals, our DFT code's and VASP's mean charges of an element differed by 0.01 e in the median, and by about 0.3 e at most, in perchlorates, where our DFT code's match a calculation with all the electrons."}, "notes": ["Sites are numbered by element in the order of the structure's list, and are given only where an element's atoms differ by 0.05 e or more.", "A Bader charge is not an oxidation state: in a salt it's usually smaller, and in an alloy it also counts how the atoms share the space.", "Our own script averages the atoms' charges, and gives any maximum of the density on a bond between two like atoms of a non-metal or metalloid to those atoms.", "The remaining notes are on the crystal's structure and ground state.", "The gap in r²SCAN is typically 20 to 30% too narrow, by our tests."], "structure": {"cell": {"a": 5.983, "b": 12.701, "c": 11.409}, "sites": [["Ge", "8j", 0.0899, 0.1688, 0], ["Si", "4a", 0, 0, 0.25], ["S", "8j", 0.2175, 0.3344, 0], ["S", "16k", 0.2416, 0.0902, 0.1565]], "relaxed_in": "r²SCAN", "starting_structure": "a calculated one from the Alexandria database"}, "values": {"mean_charges_e": {"Ge": 1.42, "Si": 2.68, "S": -0.92}, "charges_of_unlike_sites_e": {"S1": -0.71, "S2": -1.03}, "mean_basin_volumes_Å3": {"Ge": 13.3, "Si": 5.8, "S": 30.5}}, "ground_state": {"method": "r²SCAN", "program": "our DFT code", "energy_above_hull_meV_per_atom": 52, "magnetic_order": "none"}, "notes_on_the_results": {"notes": ["The remaining notes are on the crystal's structure and ground state.", "The crystal's relaxation began in space group C2/c with 18 atoms in the primitive cell, and ended within 0.03 Å of the higher symmetry of space group Ibam."]}, "run_times": {"this_property": ["Our DFT code, r²SCAN single point with Bader charges (18 atoms, 90 k-points): 11 s on 16 vCPUs (AMD EPYC)."]}}